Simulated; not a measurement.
{"formula": "CuSbS2", "space_group": "Pnma", "property": "point defect", "of": {"defect": "Cu on Sb's site"}, "method": {"name": "HSE06 supercell at one k-point, with the atoms held where r²SCAN+rVV10 left them after a search in PBEsol, and corrected for its size", "program": "VASP 6.6.1, with our DFT code for the band gap and the permittivities, and pydefect 0.10.1 for the correction", "known_error": "This sort of defect wasn't checked systematically, but donors' levels deeper than 0.1 eV were 0.3 eV from measured ones on average, and anion vacancies' 0.5 eV."}, "notes": ["Charges from 0 to −4 were calculated, in a supercell of 64 atoms whose images lie 9.7 Å apart. There, at one mean-value k-point, away from Γ, VASP relaxed 14 defect structures with PBEsol, and then, with r²SCAN+rVV10, the best at each charge that the defect held. A relaxation stops, often at its first step in the second functional, once it is predicted to gain under 4 meV more in the first or 8 meV in the second, and that gain is counted. One that runs out of steps may have up to 50 meV left. The size correction (after Kumagai and Oba) uses a static permittivity of 15 to 38 by axis.", "VASP then ran HSE06 on four of the defect's structures and on the perfect cell, with the atoms held. Those are the states that were stable in r²SCAN or might become so, and the hybrid hasn't tested any other charge. The valence-band top is the perfect cell's highest level, moved by r²SCAN's step from its k-point to the true top, and the gap of 1.6 eV is HSE06's by our DFT code. These values leave out spin–orbit coupling, which hardly changes the ground state's gap.", "Only the nearest neighbours are listed, so longer bonds may be left out.", "The remaining notes are on the crystal's structure and ground state.", "r²SCAN+rVV10 puts Cu's and Ag's filled d levels too high, so such a compound's gap is typically 0.6 to 1.1 eV too narrow, and can close."], "caution": "Some of these results are doubtful; see the notes after them.", "structure": {"cell": {"a": 6.045, "b": 3.772, "c": 14.41}, "sites": [["Cu", "4c", 0.2458, 0.25, 0.1736], ["Sb", "4c", 0.2738, 0.25, 0.9364], ["S", "4c", 0.1216, 0.25, 0.3224], ["S", "4c", 0.378, 0.25, 0.5986]], "relaxed_in": "r²SCAN+rVV10", "starting_structure": "a measured one from the Crystallography Open Database"}, "values": {"host_band_gap_eV": 1.62, "stable_charges": null, "transition_levels": [{"charges": "0/-1", "above_valence_band_eV": null, "below_conduction_band_eV": null}, {"charges": "-1/-2", "above_valence_band_eV": null, "below_conduction_band_eV": null}, {"charges": "-2/-4", "above_valence_band_eV": null, "below_conduction_band_eV": null}]}, "ground_state": {"method": "r²SCAN+rVV10", "program": "our DFT code", "energy_above_hull_meV_per_atom": 2, "magnetic_order": "none"}, "notes_on_the_results": {"notes": ["A carrier is widely spread in the hybrid. In so small a cell its exchange with itself and the size correction then make its level too deep, so that isn't settled. In our tests such acceptors came out 0.15 to 0.35 eV deeper than measured.", "As the Fermi level rises through the gap, the defect's charge seems to go from 0 to −1, then −2, then −4. (0/−1) isn't settled, and came out 0.12 eV above the valence-band top and 1.50 eV below the conduction-band bottom. (−1/−2) isn't settled, and came out 0.30 eV above the valence-band top and 1.32 eV below the conduction-band bottom. (−2/−4) isn't settled: at a charge of −3, no state was found that holds its hole, but with a calculated band mass of 4.8 free-electron masses that would be bound too tightly for a hydrogen-like model. Whatever that state's energy, the charges −2 and −4 cross 1.07 eV above the valence-band top and 0.55 eV below the conduction-band bottom. The charge of −2 may not be stable at all, since the state at a charge of −3 may lie lower. No positive state was found to be stable in the gap.", "Counting from the valence-band top, the study from r²SCAN+rVV10's energies, in the same gap, has (0/−1) not settled; (−1/−2) at 0.20 eV; (−2/−4) unsettled at 1.23 eV.", "At a charge of −2, it has 3 S at 2.22 Å, where Sb had 3 S at 2.44 to 2.58 Å, and lies 1.0 Å off the site. At a charge of −1, with one unpaired electron, it has 3 S at 2.19 to 2.22 Å, where Sb had 3 S at 2.44 to 2.58 Å, and lies 1.1 Å off the site. At a charge of −4, it has 3 S at 2.22 Å, where Sb had 3 S at 2.44 to 2.58 Å, and lies 1.1 Å off the site. At a charge of 0, it has 3 S at 2.16 to 2.21 Å, where Sb had 3 S at 2.44 to 2.58 Å, and lies 1.1 Å off the site.", "At a charge of 0, HSE06 leaves a force of 0.9 eV/Å, net of any in the perfect cell, on an atom, so that state might gain up to some tenths of an eV by relaxing. At a charge of 0 and −1 a carrier has a wide orbital, which in so small a cell gains up to 0.10 eV too much by exchange with itself, so it may be bound that much less.", "Where Cu has a partly filled d or f shell, its levels are less sure, since its structures and spins are r²SCAN's, and a hybrid too can misplace such a shell. No run was made at a positive charge, since the search stops where PBEsol shows no level of the defect's own for more holes, so such a state isn't ruled out.", "The remaining notes are on the crystal's structure and ground state.", "Learned potentials relaxed some other structures of this formula and put them higher, and DFT didn't calculate them, so one may still be lower."]}, "run_times": {"this_property": ["Our DFT code, r²SCAN single point, 2 runs (16 atoms): 13 s (30 k-points) and 25 s (120 k-points) on 4 vCPUs (Intel Xeon).", "Our DFT code, r²SCAN single point with band energies (16 atoms, 30 k-points, bands at 56 k-points): 8 s on 16 vCPUs (AMD EPYC).", "Our DFT code, r²SCAN single point with band energies, 5 runs (16 atoms): from 12 s (30 k-points, bands at 15 k-points) to 23 s (30 k-points, bands at 29 k-points) on 4 vCPUs, summing to 89 s.", "Our DFT code, HSE06 single point with band energies (16 atoms, 64 k-points, bands at 4 k-points): 4.4 min on 16 vCPUs (AMD EPYC).", "Our DFT code, r²SCAN DFPT Γ-point phonons, permittivity and Born charges with their ground state (16 atoms, 80 k-points, further k-points of its own for the field's response): 1.9 min on 16 vCPUs (AMD EPYC).", "pydefect, finite-size charge corrections, 17 runs: 2 to 4 s each on 4 vCPUs, summing to 49 s.", "Its runs, timed or not, include those on the perfect crystal, and the semilocal search for the defect's structures."]}}